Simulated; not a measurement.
{"formula": "C4H4N6O2", "space_group": "P2_1/c", "property": "band gap", "method": {"name": "HSE06, without phonons or spin–orbit coupling, but for the values that name the coupling", "program": "dft", "known_error": ""}, "notes": ["Coordinates of k are in the reciprocal axes of the conventional cell."], "structure": {"cell": {"a": 9.013, "b": 4.994, "c": 6.427, "beta": 89.93}, "sites": [["C", "4e", 0.1338, 0.0213, 0.0592], ["C", "4e", 0.2918, 0.048, 0.1325], ["H", "4e", 0.3219, 0.6468, 0.0957], ["H", "4e", 0.4762, 0.679, 0.685], ["O", "4e", 0.3371, 0.2319, 0.6944], ["N", "4e", 0.0415, 0.2197, 0.1098], ["N", "4e", 0.0965, 0.6974, 0.452], ["N", "4e", 0.3714, 0.6743, 0.624]], "relaxed_in": "r²SCAN+rVV10", "starting_structure": "a measured one from the Crystallography Open Database"}, "values": {"band_gap_eV": 2.74, "gap_type": "direct", "valence_top_at": "Γ", "conduction_bottom_at": "Γ", "least_direct_gap_eV": 2.74, "band_gap_with_spin_orbit_eV": 2.74}, "ground_state": {"method": "r²SCAN+rVV10", "program": "dft", "energy_above_hull_meV_per_atom": 283, "band_gap_eV": 1.39, "magnetic_order": "none"}, "notes_on_the_results": {"notes": ["The valence bands are as high at the zone-boundary point k = (0.5, 0, 0), to within 0.01 eV.", "Spin–orbit coupling doesn't change the gap in r²SCAN on this structure, and so is taken not to change HSE06's.", "The remaining notes are on the crystal's structure and ground state.", "Its volume ends 6% smaller than in the measured structure from which it began. The calculation leaves out thermal and zero-point expansion."]}, "run_times": {"this_property": ["HSE06 single point (32 atoms, 64 k-points): 18 s on 16 vCPUs (AMD EPYC).", "r²SCAN single point (32 atoms, 36 k-points): 19 s on 4 vCPUs (Intel Xeon).", "r²SCAN single point (32 atoms, 120 k-points): 8 s on 16 vCPUs (AMD EPYC).", "r²SCAN single point with band energies, 2 runs (32 atoms, 36 k-points): 4 s (bands at 20 k-points) and 7 s (bands at 92 k-points) on 16 vCPUs (AMD EPYC).", "r²SCAN+SOC single point with band energies (32 atoms, 36 k-points, with a search for the band edges over many further k-points): 22 s on 16 vCPUs (Intel Xeon).", "Together these used 17 vCPU-minutes.", "Of these, the runs added for a study of the band edges with spin–orbit coupling (methods run: r²SCAN, r²SCAN+SOC) used 12 vCPU-minutes.", "A calculation may also rest on runs that weren't added for it."]}}